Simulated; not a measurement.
{"formula": "C16H13N3O5", "space_group": "P2_1", "property": "effective masses", "method": {"name": "r²SCAN+rVV10 without spin–orbit coupling or phonons, as the bare bands' conductivity masses, averaged over each edge's carriers at 300 K", "program": "The DFT code and BoltzTraP2 26.3.1"}, "notes": ["A carrier's mass is the harmonic mean over directions.", "The distance to the next band is the least at one k-point, among the states within 0.1 eV of the edge.", "A density-of-states mass gives the effective density of states at 300 K, and can lie under the conductivity mass where a band isn't parabolic.", "Values are capped at 50 mₑ. A heavier mass is only rough, and the interpolation's noise can make it far too light.", "Coordinates of k are in the reciprocal axes of the conventional cell.", "The remaining notes are on the crystal's structure and ground state.", "In a crystal of molecules, the gap in r²SCAN+rVV10 was typically 35 to 45% narrower than by G₀W₀ in our tests."], "structure": {"cell": {"a": 7.067, "b": 9.24, "c": 10.777, "beta": 91.15}, "sites": [["C", "2a", 0.0401, 0, 0.363], ["C", "2a", 0.0561, 0.6272, 0.6995], ["C", "2a", 0.0732, 0.6381, 0.8286], ["C", "2a", 0.1311, 0.7385, 0.628], ["C", "2a", 0.1627, 0.756, 0.8845], ["C", "2a", 0.2214, 0.8566, 0.6835], ["C", "2a", 0.2329, 0.9575, 0.3124], ["C", "2a", 0.2377, 0.8659, 0.8119], ["C", "2a", 0.2375, 0.4294, 0.191], ["C", "2a", 0.2646, 0.4109, 0.0644], ["C", "2a", 0.2872, 0.3223, 0.274], ["C", "2a", 0.34, 0.2836, 0.0247], ["C", "2a", 0.3815, 0.1631, 0.1064], ["C", "2a", 0.3904, 0.0733, 0.3222], ["C", "2a", 0.4155, 0.1272, 0.4477], ["C", "2a", 0.4269, 0.1691, 0.5533], ["H", "2a", 0.0127, 0.5539, 0.8859], ["H", "2a", 0.0509, 0.4044, 0.6474], ["H", "2a", 0.0526, 0.022, 0.4624], ["H", "2a", 0.1184, 0.7318, 0.5277], ["H", "2a", 0.1741, 0.7621, 0.9849], ["H", "2a", 0.2214, 0.9228, 0.2159], ["H", "2a", 0.2343, 0.497, -0.0005], ["H", "2a", 0.2721, 0.3362, 0.373], ["H", "2a", 0.2854, 0.8637, 0.3645], ["H", "2a", 0.2785, 0.9414, 0.6258], ["H", "2a", 0.3081, 0.9572, 0.856], ["H", "2a", 0.438, 0.203, 0.6481], ["H", "2a", 0.4779, 0.5245, 0.7096], ["O", "2a", 0.0749, 0.6405, 0.1605], ["O", "2a", 0.1553, 0.581, 0.3492], ["O", "2a", 0.283, 0.3424, 0.8208], ["O", "2a", 0.4301, 0.0417, 0.0769], ["O", "2a", 0.4931, 0.6889, 0.1375], ["N", "2a", 0.151, 0.5596, 0.2367], ["N", "2a", 0.353, 0.1959, 0.234], ["N", "2a", 0.3783, 0.2699, 0.8939]], "relaxed_in": "r²SCAN+rVV10", "starting_structure": "a measured one from the Crystallography Open Database"}, "values": {"electron_mass_mₑ": 13, "electron_masses_by_direction_mₑ": {"along b": 5.3, "along a": 32, "normal to the ab plane": "over 50"}, "electron_density_of_states_mass_mₑ": 8.6, "effective_density_of_conduction_states_at_300_K_per_cm3": 6.4e+20, "conduction_bottom_at": "zone-boundary point k = (0.5, 0, 0)", "distance_to_the_next_conduction_band_eV": 0.0, "hole_mass_mₑ": 4.6, "hole_masses_by_direction_mₑ": {"along a": 1.6, "along b": "over 50", "along c": "over 50"}, "hole_density_of_states_mass_mₑ": 9.2, "effective_density_of_valence_states_at_300_K_per_cm3": 7e+20, "valence_top_at": "zone-boundary point k = (0.5, 0, 0)", "distance_to_the_next_valence_band_eV": 0.0}, "ground_state": {"method": "r²SCAN+rVV10", "program": "dft", "energy_above_hull_meV_per_atom": 459, "magnetic_order": "none"}, "notes_on_the_results": {"notes": ["Electrons, whose edge lies at the zone-boundary point k = (0.5, 0, 0): 5.32 mₑ along b, 32.4 along a and 200 normal to the ab plane, with a harmonic mean of 13.4. Their density-of-states mass, with all bands and valleys, is 8.63 mₑ. At the edge's own wavevector, the next band lies 0.12 eV higher. Among the states within 0.1 eV of the edge, that vertical distance falls to zero.", "Holes, whose edge lies at the zone-boundary point k = (0.5, 0, 0): 1.56 mₑ along a, 120 along b and 500 along c, with a harmonic mean of 4.60. Their density-of-states mass, with all bands and valleys, is 9.20 mₑ. At the edge's own wavevector, the next band lies 0.02 eV lower. Among the states within 0.1 eV of the edge, that vertical distance falls to zero.", "The remaining notes are on the crystal's structure and ground state.", "Its volume ends 5% smaller than in the measured structure from which it began. The calculation leaves out thermal and zero-point expansion."], "on_the_method": {"known_error": "We have no test on crystals of molecules or on bands as narrow as its electrons' and holes', whose masses depend strongly on the functional, and whose real carriers often hop as small polarons."}}, "run_times": {"this_property": ["r²SCAN+rVV10 single point with band energies, 5 runs (74 atoms, 16 k-points): from 26 s (bands at 28 k-points) to 3.3 min (bands at 320 k-points) on 16 vCPUs, summing to 8.7 min.", "BoltzTraP2, band interpolation and Boltzmann transport (74 atoms, 8 bands, 214 irreducible k-points): 3 s on 4 vCPUs (Intel Xeon).", "Together these used 2.3 vCPU-hours."]}}